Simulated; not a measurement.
{"formula": "CsRbMgPb", "space_group": "P2_1/m", "property": "refractive index and optical absorption", "method": {"name": "r²SCAN by independent particles, moved to HSE06's gap, without excitons, local fields, phonons or spin–orbit coupling", "program": "dft", "known_error": "In our tests on 54 crystals with direct gaps over 1.2 eV, it missed the refractive index measured below the gap by 3% on average, while Abbe numbers were about a quarter too high, and absorption near the edge was often only half the measured."}, "notes": ["If p, d or f levels of Pb form a band edge, spin–orbit coupling mixes them, which can brighten a weak or forbidden transition, though not one that parity forbids, and can shrink the spread between polarisations.", "The remaining notes are on the crystal's structure and ground state.", "The ground state's two gaps alone don't show whether spin–orbit coupling has inverted the bands.", "Without spin–orbit coupling, the gap in r²SCAN of a compound of Pb, Bi or Po can be far wider than the real one, as it is in PbTe and Bi₂Te₃."], "caution": "Some of these results are doubtful; see the notes after them.", "structure": {"cell": {"a": 7.33, "b": 6.837, "c": 7.726, "beta": 105.79}, "sites": [["Cs", "2e", 0.4561, 0.25, 0.808], ["Rb", "2e", 0.8034, 0.25, 0.4794], ["Mg", "2a", 0, 0, 0], ["Pb", "2e", 0.2335, 0.25, 0.2603]], "relaxed_in": "r²SCAN", "starting_structure": "a calculated one from the Open Quantum Materials Database"}, "values": {"refractive_index_at_long_wavelengths": 3.43, "electronic_permittivity": 11.8, "refractive_index_at_589_nm": 2.48, "refractive_index_at_589_nm_by_polarisation": {"at 52° from a": 2.48, "along b": 2.9, "at 36° from c": 2.28}, "birefringence_at_long_wavelengths": 0.661, "birefringence_at_589_nm": 0.624, "abbe_number": null, "onset_of_direct_absorption_at_1_per_μm_eV": 0.68, "onset_above_band_gap_eV": 0.38, "onset_of_direct_absorption_at_10_per_μm_eV": 1.37, "direct_absorption_at_589_nm_per_μm": 69, "efficiency_of_an_ideal_solar_cell_0.5_μm_thick_by_direct_absorption_percent": 4.1}, "ground_state": {"method": "r²SCAN", "program": "dft", "energy_above_hull_meV_per_atom": 1, "magnetic_order": "none"}, "notes_on_the_results": {"notes": ["Every transition is moved up by 0.02 eV, which makes the least direct gap 0.42 eV, as in HSE06. The band gap in HSE06 is 0.30 eV, and without phonons nothing is absorbed between the two.", "The transition across r²SCAN's least direct gap, at Γ, is forbidden or nearly so: its Kane energy 2|p|²/m is under 0.01 eV. The first transition at that point whose mean Kane energy is 1 eV or more lies 0.19 eV higher.", "Some polarisation reaches 1 per μm at 0.64 eV, and at 0.84 eV all of them do, a spread of 0.20 eV. The first polarisation lies at 26° from c and the last at 49° from c, 76° apart.", "Up to 7 eV, the mean ε₂, smoothed by 0.1 eV, has a peak of 22 at 1.9 eV.", "Light of 589 nm lies above the direct gap, so the index there is the real part of a complex one, which we haven't tested and which can change fast with the wavelength. The mean index doesn't rise from 656 nm to 486, where it is 3.84 and 1.64, so it has no Abbe number.", "Sunlight (AM1.5G) offers 69.0 mA/cm² above the band gap of 0.30 eV, of which a film 500 nm thick on a mirror, with no reflection at its front, absorbs 59.9 by direct transitions. With only the radiative loss of a perfect absorber with that gap, a film's efficiency would be 4.1%.", "Spin–orbit coupling, which is left out, narrows the band gap by 0.12 eV, but hardly changes the least direct one. A solar cell's efficiency could be far from this one.", "Spin–orbit coupling may invert these bands, which would make this spectrum's edge false.", "The onsets share the error of HSE06's gap. In our tests on 27 semiconductors to which it gave under 1 eV, HSE06 missed the measured gap by 0.2 eV on average."]}, "run_times": {"this_property": ["HSE06 single point with band energies (8 atoms, 40 k-points, bands at 4 k-points): 27 s on 16 vCPUs (AMD EPYC).", "r²SCAN single point with independent-particle optics (8 atoms, 90 k-points, 104 bands, k·p interpolation between the k-points): 69 s on 4 vCPUs (AMD EPYC).", "r²SCAN single point with independent-particle optics (8 atoms, 90 k-points, 1 k-point for the optics, 13 empty bands): 19 s on 4 vCPUs (AMD EPYC).", "Together these used 13 vCPU-minutes."]}}